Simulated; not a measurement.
{"formula": "EuAl3(BO3)4", "space_group": "C2", "property": "surface energy and band edges", "of": {"face": "(1 1 0)", "terminations": ["O, with O at 0.73 Å, B at 0.90 Å and O at 1.08 Å beneath it as cut", "O, with O at 0.08 Å and Al at 0.48 Å beneath it as cut"]}, "method": {"name": "r²SCAN on a slab, with HSE06 for the band edges that are marked so", "program": "dft", "known_error": "Magnets with a gap are untested, and on ten faces of other crystals ionisation energies were on average 0.8 eV too low in r²SCAN and 0.4 eV off in HSE06, and up to 1.7 and 1.1 too low."}, "notes": ["The slab was started in the crystal's magnetic order, and no other was tried at the face.", "Its f electrons can settle in other orbitals than the crystal's, which isn't checked directly. In our tests that moved a metal's surface energy by about 0.1 J/m², and made an oxide's far too high.", "The band edges are the crystal's own, and leave out the face's states in the gap, which either side may hold.", "The moments are sizes, for each element's outermost atoms, however deep those lie. Each is within a sphere whose radius is about 0.4 of its atom's shortest bond, so a change in that bond at the face changes the value by that alone.", "The cut breaks 8.9 Al–O (1.85 to 1.93 Å) and 3.0 Eu–O (2.40 Å) bonds per nm², for the two new faces together.", "The slab's two sides differ, so its energy and stress are their means, and any pair of numbers is in the order of the terminations.", "The slab's atoms weren't shaken in DFT, so any distortion that orders the orbitals at the face may have been missed. In our tests with a U on six faces whose ions have a choice of orbitals, shaking lowered two surface energies, by 12 and 23%.", "The slab is bare and stoichiometric. A learned potential (PET-OMat) chose its cut and starting positions, from which r²SCAN relaxed it, with its middle held. A reconstruction may have been missed.", "The remaining notes are on the crystal's structure and ground state.", "r²SCAN puts Eu's filled 4f levels too high, which narrows the gap of a compound of divalent Eu or closes it, and its volume can be 5% too small. It also binds trivalent Eu too weakly, by about 0.6 eV for each Eu atom beyond its usual error, in our test against measurement.", "Beside the open 4f shell of trivalent Ce, Eu or Yb, the gap in r²SCAN usually opens at the 4f levels, and was 4 to 8 times too narrow in our tests on five oxides.", "r²SCAN can choose the wrong magnetic order, or give one to a crystal that really has none."], "caution": "Some of these results are doubtful; see the notes after them.", "structure": {"cell": {"a": 7.308, "b": 9.226, "c": 5.925, "beta": 114.28}, "sites": [["Eu", "2a", 0, 0, 0], ["Al", "2a", 0, 0.5759, 0], ["Al", "4c", 0.2191, 0.2378, 0.5493], ["B", "2b", 0, 0.519, 0.5], ["B", "2b", 0, 0.9587, 0.5], ["B", "4c", 0.2175, 0.2945, 0.0569], ["O", "2b", 0, 0.1084, 0.5], ["O", "2b", 0, 0.3689, 0.5], ["O", "4c", 0.074, 0.5931, 0.3518], ["O", "4c", 0.1031, 0.8898, 0.3863], ["O", "4c", 0.1703, 0.2135, 0.2174], ["O", "4c", 0.1985, 0.442, 0.0362], ["O", "4c", 0.2, 0.728, 0.0897]], "relaxed_in": "r²SCAN", "starting_structure": "a calculated one from the Materials Project", "slab": {"atoms": 60, "thickness_A": 16.2, "surface_cell": {"a": 5.88, "b": 5.92, "gamma": 104.8}}}, "values": {"mean_surface_energy_J_per_m2": 0.93, "ionisation_energy_eV": [7.49, 7.37], "electron_affinity_eV": [7.11, 6.99], "ionisation_energy_hse06_eV": [8.92, 8.72], "electron_affinity_hse06_eV": [5.99, 5.79], "filled_surface_states_above_valence_top_eV": 0.42, "mean_tensile_surface_stress_averaged_over_directions_N_per_m": 2.7, "outer_atoms_move_out_from_slab_middle_A": [{"O": -0.03}, {"O": -0.11}], "moment_within_spheres_of_topmost_atoms_μB": [{"Eu": 6.0}, {"Eu": 6.06}], "their_moment_within_spheres_in_the_crystal_μB": [{"Eu": 5.97}, {"Eu": 5.97}]}, "ground_state": {"method": "r²SCAN", "program": "dft", "energy_above_hull_meV_per_atom": 0, "magnetic_order": "ferromagnetic", "kind_of_order_is_decided_in_this_method": false}, "notes_on_the_results": {"notes": ["HSE06 changes the step in potential across the face by 0.5 eV, far more than usual, so its band edges are less sure.", "Another cut of this face gives 0.94 J/m², as the mean of its two sides.", "The remaining notes are on the crystal's structure and ground state.", "The crystal's relaxation began in space group R32 with 20 atoms in the primitive cell, and didn't keep that symmetry.", "Its Eu has a moment of about 6 μB, which marks it as trivalent, or nearly so. The real trivalent ion has no moment in its ground state, since its orbital moment, which is left out here, cancels its spin. r²SCAN also puts its one empty majority-spin 4f level at or just above the Fermi level, which closes any real gap or makes it far too narrow.", "The magnetic order is undecided, since the lowest states are too close to rank with confidence."]}, "run_times": {"this_property": ["The learned potential PET-OMat, first guess at the structure, which DFT may not use (20 atoms): 13 s on 4 vCPUs (AMD EPYC).", "The learned potential PET-OMat, screening and relaxations of candidate slabs, 4 runs: from 3.6 min (at most 96 atoms, 1 face) to 10 min (at most 200 atoms, 3 faces) on 16 vCPUs (AMD EPYC), summing to 26 min.", "r²SCAN single point, 23 runs (spin-polarised): from 21 s (20 atoms, 175 k-points) to 5.7 min (60 atoms, 100 k-points, cell with vacuum) on 16 vCPUs (AMD EPYC), summing to 59 min.", "r²SCAN relaxation in a fixed cell, 11 runs (spin-polarised, cell with vacuum): from 75 s (40 atoms, 16 k-points, 5 steps) to 4.1 min (60 atoms, 49 k-points, 6 steps) on 16 vCPUs (AMD EPYC), summing to 25 min.", "r²SCAN single point with band energies, 5 runs (spin-polarised): from 12 s (20 atoms, 96 k-points, bands at 1 k-point) to 6.2 min (60 atoms, 100 k-points, bands at 38 k-points, cell with vacuum) on 16 vCPUs (AMD EPYC), summing to 24 min.", "r²SCAN single point with band energies (20 atoms, 36 k-points, bands at 1 k-point, spin-polarised): 19 s on 4 vCPUs (AMD EPYC).", "HSE06 single point with band energies (20 atoms, 36 k-points, bands at 5 k-points, spin-polarised): 51 s on 16 vCPUs (AMD EPYC).", "HSE06 single point, 4 runs (spin-polarised, cell with vacuum): from 3.9 min (40 atoms, 16 k-points) to 4.7 min (80 atoms, 6 k-points) on 16 vCPUs (AMD EPYC), summing to 17 min.", "Together these used 41 vCPU-hours.", "These runs were for 4 cuts of its faces together."]}}